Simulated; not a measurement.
{"formula": "Hf2RhIrAs2", "space_group": "Pm", "property": "point defect", "of": {"defect": "Si on As's site", "site": ["As", "1b", 0.6249, 0.5, 0.3752]}, "method": {"name": "HSE06 supercell at one k-point, with the atoms held where r²SCAN left them after a search in PBEsol, and corrected for its size", "program": "VASP 6.6.1, with our DFT code for the band gap and the permittivities, and pydefect 0.10.1 for the correction"}, "notes": ["This method can miss carriers that trap themselves on low-spin Co in its oxides, so it may miss one on Ir and Rh here, and a shallow level may in truth be deep.", "Only the nearest neighbours are listed, so longer bonds may be left out.", "A shallow level's depth isn't the hybrid's own, since the model takes its mass and permittivity from the study in r²SCAN.", "The remaining notes are on the crystal's structure and ground state.", "The ground state's band edges weren't searched for again with spin–orbit coupling, so its gap with that may be too wide. The ground state's two gaps alone don't show whether spin–orbit coupling has inverted the bands."], "caution": "Some of these results are doubtful; see the notes after them.", "structure": {"cell": {"a": 7.436, "b": 4.293, "c": 14.236, "beta": 100.03}, "sites": [["Hf", "1a", 0, 0, 0], ["Hf", "1a", 0.2478, 0, 0.7499], ["Hf", "1a", 0.4981, 0, 0.5008], ["Hf", "1a", 0.7495, 0, 0.2484], ["Hf", "1b", 0.0023, 0.5, 0.5011], ["Hf", "1b", 0.2491, 0.5, 0.2484], ["Hf", "1b", 0.5, 0.5, 0.0011], ["Hf", "1b", 0.7522, 0.5, 0.7512], ["Rh", "1a", 0.1869, 0, 0.5631], ["Rh", "1a", 0.6876, 0, 0.0611], ["Rh", "1a", 0.9374, 0, 0.8135], ["Rh", "1b", 0.1862, 0.5, 0.0614], ["Ir", "1a", 0.4377, 0, 0.3128], ["Ir", "1b", 0.438, 0.5, 0.8132], ["Ir", "1b", 0.6882, 0.5, 0.5628], ["Ir", "1b", 0.9372, 0.5, 0.3131], ["As", "1a", 0.125, 0, 0.3754], ["As", "1a", 0.3744, 0, 0.124], ["As", "1a", 0.6254, 0, 0.8753], ["As", "1a", 0.8756, 0, 0.6258], ["As", "1b", 0.1244, 0.5, 0.8752], ["As", "1b", 0.3746, 0.5, 0.6255], ["As", "1b", 0.6249, 0.5, 0.3752], ["As", "1b", 0.8745, 0.5, 0.1241]], "relaxed_in": "r²SCAN", "starting_structure": "a calculated one from the Open Quantum Materials Database"}, "values": {"host_band_gap_eV": 0.56, "stable_charges": [0, -1], "transition_levels": [{"charges": "0/-1", "above_valence_band_eV": 0.01, "below_conduction_band_eV": 0.55, "kind": "shallow acceptor"}]}, "ground_state": {"method": "r²SCAN", "program": "our DFT code", "energy_above_hull_meV_per_atom": 0, "magnetic_order": "none"}, "notes_on_the_results": {"notes": ["Charges from +1 to −1 were calculated, in a supercell of 96 atoms whose images lie 11.4 Å apart. There, at one mean-value k-point, away from Γ, VASP relaxed nine defect structures with PBEsol, and then, with r²SCAN, the best at each charge that the defect held. A relaxation stops, often at its first step in the second functional, once it is predicted to gain under 4 meV more in the first or 8 meV in the second, and that gain is counted. One that runs out of steps may have up to 50 meV left. The size correction (after Kumagai and Oba) uses a static permittivity of 20, from our DFT code's perturbation theory with r²SCAN. That functional gives this crystal a direct gap of only 0.24 eV, so the permittivity is a rough one, from a coarse k-mesh that avoids the points of high symmetry. Of three sites it is on the one that is lowest at a charge of −1, by 0.23 and 0.33 eV in PBEsol. Its other charges were started only there, and on another site its levels may differ. Of the eight sites that As has, only three were calculated.", "VASP then ran HSE06 on two of the defect's structures and on the perfect cell, with the atoms held. Those are the states that were stable in r²SCAN or might become so, and the hybrid hasn't tested any other charge. The valence-band top is the perfect cell's highest level, moved by r²SCAN's step from its k-point to the true top, and the gap of 0.6 eV is HSE06's by our DFT code. These values leave out spin–orbit coupling, which narrows the ground state's gap by 0.08 eV.", "As the Fermi level rises through the gap, the defect's charge goes from 0 to −1. (0/−1) is shallow: no deeper state of its hole was found, and a hydrogen-like model with a calculated band mass of 0.41 free-electron masses binds it by roughly 0.014 eV. No positive state was found to be stable in the gap.", "Counting from the valence-band top, the study from r²SCAN's energies, in the same gap, has (0/−1) shallow, about 0.014 eV from the valence-band top by a hydrogen-like model.", "At a charge of −1, it has 4 Ir at 2.60 Å and 6 Hf at 3.02 Å, where As had 4 Ir at 2.63 Å and 6 Hf at 3.05 Å.", "In HSE06 some of the charge is in a band at a charge of 0, so that state is left out.", "These further numbers aren't settled. A state at a charge of 0 isn't counted, since some of the charge is in a band. If it is counted, then by HSE06's own states, at 0 and −1, (0/−1) lies 0.04 eV above the valence-band top. The energy of so spread a hole depends on the cell. At its one k-point, the perfect crystal's highest filled level lies 0.15 eV below the valence-band top, and the hole gains up to 0.07 eV by exchange with itself.", "The remaining notes are on the crystal's structure and ground state.", "In r²SCAN, a gap as narrow as this crystal's is often half the real one, or less."], "on_the_method": {"known_error": "Only two deep acceptors' levels were checked, which were 0.06 and 0.13 eV deeper than measured."}}, "run_times": {"this_property": ["Our DFT code, r²SCAN single point (24 atoms, 24 k-points): 35 s on 4 vCPUs (AMD EPYC).", "Our DFT code, HSE06 single point with band energies, 2 runs (24 atoms, 40 k-points): 13 min (bands at 5 k-points) and 13 min (bands at 2 k-points) on 32 vCPUs (AMD EPYC).", "Our DFT code, r²SCAN single point with band energies (24 atoms, 40 k-points, bands at 4 k-points): 55 s on 4 vCPUs (AMD EPYC).", "Our DFT code, r²SCAN DFPT permittivity and Born charges with their ground state (24 atoms, 18 k-points): 15 min on 16 vCPUs (AMD EPYC).", "Our DFT code, r²SCAN DFPT Γ-point phonons with their ground state (24 atoms, 18 k-points): 3.0 h on 16 vCPUs (AMD EPYC).", "pydefect, finite-size charge corrections, 9 runs: 3 s each on 4 vCPUs (AMD EPYC), summing to 27 s.", "Its runs, timed or not, include those on the perfect crystal, and the semilocal search for the defect's structures."]}}